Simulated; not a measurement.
{"formula": "YAg2O4", "space_group": "C2/c", "property": "refractive index and optical absorption", "method": {"name": "r²SCAN by independent particles, moved to HSE06's gap, without excitons, local fields, phonons or spin–orbit coupling", "program": "dft", "known_error": "We have no test on magnets, and in our tests on 54 other crystals with direct gaps over 1.2 eV, it missed the refractive index measured below the gap by 3% on average."}, "notes": ["The onsets share the error of HSE06's gap. We have no test on such magnets, and in our tests on 44 magnetic insulators of 3d metals HSE06 missed the measured gap by 0.7 eV on average.", "The remaining notes are on the crystal's structure and ground state.", "r²SCAN can choose the wrong magnetic order, or give one to a crystal that really has none."], "caution": "Some of these results are doubtful; see the notes after them.", "structure": {"cell": {"a": 8.176, "b": 10.045, "c": 5.866, "beta": 133.07}, "sites": [["Ag", "4a", 0, 0, 0], ["Ag", "4c", 0.25, 0.25, 0], ["Y", "4e", 0, 0.3751, 0.25], ["O", "8f", 0.1686, 0.1838, 0.2335], ["O", "8f", 0.1842, 0.4288, 0.0798]], "relaxed_in": "r²SCAN", "starting_structure": "a calculated one from the Open Quantum Materials Database"}, "values": {"refractive_index_at_long_wavelengths": 2.8, "electronic_permittivity": 7.83, "refractive_index_at_589_nm": 2.25, "refractive_index_at_589_nm_by_polarisation": {"at 66° from c": 1.52, "at 23° from a": 2.58, "along b": 2.95}, "birefringence_at_long_wavelengths": 0.245, "birefringence_at_589_nm": 1.432, "abbe_number": null, "onset_of_direct_absorption_at_1_per_μm_eV": 1.71, "onset_above_band_gap_eV": 0.08, "onset_of_direct_absorption_at_10_per_μm_eV": 1.76, "direct_absorption_at_589_nm_per_μm": 24, "efficiency_of_an_ideal_solar_cell_0.5_μm_thick_by_direct_absorption_percent": 24.8}, "ground_state": {"method": "r²SCAN", "program": "dft", "energy_above_hull_meV_per_atom": 0, "magnetic_order": "antiferromagnetic"}, "notes_on_the_results": {"notes": ["Every transition is moved up by 1.14 eV, which makes the least direct gap 1.71 eV, as in HSE06. The band gap in HSE06 is 1.62 eV, and without phonons nothing is absorbed between the two.", "The transition across r²SCAN's least direct gap is weak: its Kane energy 2|p|²/m is 0.08 eV, as a mean over polarisations. The first transition at that point whose mean Kane energy is 1 eV or more lies 2.13 eV higher. But absorption is strong just above that gap, so the transition across the least direct gap doesn't describe the edge.", "The polarisations' onsets lie close together: their spread, from where one reaches 1 per μm to where all do, is 0.05 eV.", "Up to 9 eV, the mean ε₂, smoothed, has peaks of 10 at 1.9 eV, 12 at 3.9 eV and 4.8 at 7.8 eV.", "Light of 589 nm lies above the direct gap, so the index there is the real part of a complex one, which we haven't tested and which can change fast with the wavelength. The mean index doesn't rise from 656 nm to 486, where it is 3.61 and 2.24, so it has no Abbe number.", "Sunlight (AM1.5G) offers 24.7 mA/cm² above the band gap of 1.62 eV, of which a film 500 nm thick on a mirror, with no reflection at its front, absorbs 20.4 by direct transitions. With only the radiative loss of a perfect absorber with that gap, a film's efficiency would be 24.8%. That is as uncertain as the absorption near the edge.", "The shift exceeds the gap that it corrects, so the strength of the absorption near the edge is uncertain. Where that absorption is strong, the index is uncertain too, even at long wavelengths. In a magnet one shift for all transitions is crude, and those within an ion's own shell, which colour many such crystals, are missing.", "The remaining notes are on the crystal's structure and ground state.", "Without a U, the gap in r²SCAN of a compound with moments on an open d shell can be several times too narrow."]}, "run_times": {"this_property": ["HSE06 single point with band energies (28 atoms, 18 k-points, bands at 8 k-points, spin-polarised): 97 s on 16 vCPUs (AMD EPYC).", "r²SCAN single point with independent-particle optics, 2 runs (28 atoms, 270 k-points, spin-polarised): 2.1 min (1 k-point for the optics, 56 empty bands) and 1.9 h (99 empty bands) on 16 vCPUs.", "Together these used 31 vCPU-hours."]}}